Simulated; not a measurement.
{"formula": "CdSiP2", "space_group": "I-42d", "property": "the elastic constants, and the bulk, shear and Young's moduli", "method": {"name": "small strains, starting from the crystal as relaxed in r²SCAN+rVV10", "program": "our DFT code", "run_in": "r²SCAN+rVV10", "as_run": ["Our DFT code strained the relaxed crystal, in r²SCAN+rVV10."], "in_general": "The cell is strained slightly along each independent direction, its atoms are relaxed, and the elastic constants are read from the stresses, in the ground state's own method and magnetic order. The moduli are Hill's means for a dense polycrystal at 0 K. They say how a perfect crystal gives at first, and nothing of when it yields or breaks. Our DFT code, VASP or ABINIT gives the forces and stresses, and our own scripts fit the constants to them. Outside our DFT code they also relax the atoms, and they correct VASP's stress for its cutoff."}, "notes": ["Our DFT code strained the relaxed crystal, in r²SCAN+rVV10."], "structure": {"cell": {"a": 5.679, "c": 10.443}, "sites": [["Cd", "4a", 0, 0, 0], ["Si", "4b", 0, 0, 0.5], ["P", "8d", 0.2956, 0.25, 0.125]], "relaxed_in": "r²SCAN+rVV10", "starting_structure": "a calculated one from the Open Quantum Materials Database"}, "values": {"bulk_modulus_in_GPa": 86, "shear_modulus_in_GPa": 42, "Young's_modulus_in_GPa": 109}, "notes_on_the_results": {"notes": ["Elastic constants in GPa (atoms relaxed under strains of about 1%, x along a and y in the plane of a and b): C₁₁ = 129, C₁₂ = 61.4, C₁₃ = 69.6, C₃₃ = 111, C₄₄ = 57.6, C₆₆ = 53.9.", "A polycrystal, by Hill's mean: bulk modulus 85.5 GPa, shear modulus 42.1 GPa, Young's modulus 109 GPa, Poisson's ratio 0.29."]}, "run_times": {"this_calculation": ["Our DFT code, r²SCAN+rVV10 relaxation in a fixed cell for the elastic constants, 4 runs (8 atoms, 5×5×5 k-mesh): from 23 s to 42 s (both of those: 5 steps) on 16 vCPUs, summing to 2.3 min.", "Our DFT code, r²SCAN+rVV10 relaxation in a fixed cell for the elastic constants (8 atoms, 5×5×5 k-mesh, 2 steps): 31 s on 4 vCPUs (Intel Xeon).", "Together these used 39 vCPU-minutes."]}}